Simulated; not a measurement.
{"formula": "K3CeF8", "space_group": "Pm-3m", "property": "Bader charges", "method": {"name": "r²SCAN, with Bader's analysis of the density", "program": "our DFT code", "known_error": "In our tests on over 100 crystals, our DFT code's and VASP's mean charges of an element differed by 0.01 e in the median, and by about 0.3 e at most, in perchlorates, where our DFT code's match a calculation with all the electrons."}, "notes": ["A Bader charge is not an oxidation state: in a salt it's usually smaller, and in an alloy it also counts how the atoms share the space.", "Our own script averages the atoms' charges, and gives any maximum of the density on a bond between two like atoms of a non-metal or metalloid to those atoms.", "Electrons between the atoms, as in an electride, count as an atom's unless the density has a maximum there.", "The remaining notes are on the crystal's structure and ground state.", "r²SCAN leaves the 4f electron of trivalent Ce at the Fermi level, which can make an insulator a metal. A partly filled 4f shell has several states in r²SCAN, and a calculation can end in one that is up to 0.1 eV per atom above the lowest.", "Without a U, r²SCAN can turn an insulating oxide or halide with moments into a metal.", "r²SCAN can give a metal moments that are too large, or that the real one lacks, and can choose the wrong order."], "structure": {"cell": {"a": 5.944}, "sites": [["K", "3c", 0, 0.5, 0.5], ["Ce", "1a", 0, 0, 0], ["F", "8g", 0.2205, 0.2205, 0.2205]], "relaxed_in": "r²SCAN", "starting_structure": "a calculated one from the Alexandria database"}, "values": {"mean_charges_e": {"K": 0.9, "Ce": 2.67, "F": -0.67}, "mean_basin_volumes_Å3": {"K": 18.7, "Ce": 14.8, "F": 16.1}}, "ground_state": {"method": "r²SCAN", "program": "our DFT code", "energy_above_hull_meV_per_atom": 58, "magnetic_order": "ferromagnetic", "kind_of_order_is_decided_in_this_method": false}, "notes_on_the_results": {"notes": ["The basins leave out 5% of the cell, where the density is under 0.001 electrons per bohr³.", "The remaining notes are on the crystal's structure and ground state.", "The ground state's Fermi level lies about 0.1 eV below a gap of about 3.0 eV, with 1 hole between them for every 12 atoms."]}, "run_times": {"this_property": ["Our DFT code, r²SCAN single point with Bader charges (12 atoms, 500 k-points, spin-polarised): 71 s on 4 vCPUs (Intel Xeon)."]}}